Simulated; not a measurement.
{"formula": "BaAgAuSe2", "space_group": "Cmme", "property": "Seebeck coefficient against doping and temperature", "of": {"carriers": "electrons"}, "method": {"name": "Boltzmann equation at a constant relaxation time, on r²SCAN's bands with spin–orbit coupling and without rVV10", "program": "The DFT code and BoltzTraP2 26.3.1", "known_error": "In our tests on 18 doped crystals with gaps under 1 eV in r²SCAN, it missed 76 measured coefficients by 24 μV/K in the median, and nine in ten by under 100."}, "notes": ["BoltzTraP2 interpolated the bands from 380 k-points that symmetry leaves distinct, and misses further points near the edges by about 1 meV.", "Each mass is that of one parabolic band with as many electrons and the same conductivity or Seebeck coefficient. Those are of the electrons alone, and count the undoped crystal's own among them.", "The values without an axis are for grains of all orientations side by side.", "While one sign of carrier conducts, the coefficient depends on how the relaxation time changes with energy, and not on its length. The second set of values has scattering in proportion to the density of states, which in doped crystals missed measurements by more, nearly always falling short, and sometimes had the wrong sign.", "Doping only moves the Fermi level in the static crystal's bands, which is crude at 10²¹ per cm³. Phonon drag and polarons are left out, and whether the crystal can be so doped or so heated isn't calculated.", "The remaining notes are on the crystal's structure and ground state.", "r²SCAN+rVV10 puts Cu's and Ag's filled d levels too high, so such a compound's gap is typically 0.6 to 1.1 eV too narrow, and can close."], "caution": "Some of these results are doubtful; see the notes after them.", "values": {"net_doping_per_cm3": [1e+18, 1e+19, 1e+20, 1e+21], "seebeck_coefficient_microvolt_per_K": {"300 K": [-499, -304, -130, -48], "600 K": [-606, -409, -224, -87], "900 K": [-546, -472, -281, -116]}, "seebeck_coefficient_with_scattering_by_density_of_states_microvolt_per_K": {"300 K": [-448, -254, -82, -31], "600 K": [-534, -337, -150, -50], "900 K": [-264, -391, -206, -69]}, "seebeck_coefficient_by_axis_microvolt_per_K": {"a": {"300 K": [-503, -307, -130, -52], "600 K": [-607, -410, -224, -97], "900 K": [-288, -474, -289, -132]}, "b": {"300 K": [-502, -306, -131, -43], "600 K": [-605, -408, -221, -79], "900 K": [-595, -466, -274, -106]}, "c": {"300 K": [-492, -296, -128, -58], "600 K": [-610, -413, -230, -99], "900 K": [-632, -484, -294, -128]}}, "conductivity_over_relaxation_time_1e18_per_ohm_m_s": {"300 K": [0.077, 0.77, 7.3, 58], "600 K": [0.07, 0.7, 6.7, 57], "900 K": [0.076, 0.63, 6.2, 54]}, "conductivity_over_relaxation_time_by_axis_1e18_per_ohm_m_s": {"a": {"300 K": [0.034, 0.34, 3.3, 25], "600 K": [0.031, 0.31, 3.0, 26], "900 K": [0.043, 0.29, 2.8, 26]}, "b": {"300 K": [0.14, 1.4, 14, 100], "600 K": [0.13, 1.3, 12, 100], "900 K": [0.13, 1.1, 11, 92]}, "c": {"300 K": [0.056, 0.55, 5.0, 45], "600 K": [0.049, 0.49, 4.8, 45], "900 K": [0.053, 0.47, 4.6, 44]}}, "undoped_seebeck_coefficient_microvolt_per_K": {"600 K": -58, "900 K": -65}, "undoped_seebeck_coefficient_with_scattering_by_density_of_states_microvolt_per_K": {"600 K": 436, "900 K": 310}, "undoped_seebeck_coefficient_by_axis_microvolt_per_K": {"a": {"600 K": 513, "900 K": 366}, "b": {"600 K": -351, "900 K": -294}, "c": {"600 K": -531, "900 K": -423}}, "undoped_conductivity_over_relaxation_time_1e18_per_ohm_m_s": {"600 K": 0.0013, "900 K": 0.042}, "undoped_conductivity_over_relaxation_time_by_axis_1e18_per_ohm_m_s": {"a": {"600 K": 0.0015, "900 K": 0.048}, "b": {"600 K": 0.0019, "900 K": 0.058}, "c": {"600 K": 0.00063, "900 K": 0.021}}, "undoped_carriers_of_each_sign_per_cm3": {"600 K": 9600000000000000.0, "900 K": 3.3e+17}, "fermi_level_above_the_conduction_band_bottom_eV": {"300 K": [-0.09, -0.02, 0.06, 0.25], "600 K": [-0.23, -0.11, 0.02, 0.24], "900 K": [-0.4, -0.22, -0.04, 0.22]}, "conductivity_mass_in_electron_masses": {"300 K": [0.37, 0.37, 0.39, 0.48], "600 K": [0.4, 0.41, 0.42, 0.5], "900 K": [0.44, 0.45, 0.45, 0.52]}, "seebeck_mass_in_electron_masses": {"300 K": [1.0, 1.0, 1.1, 1.6], "600 K": [1.2, 1.2, 1.3, 1.5], "900 K": [1.3, 1.3, 1.4, 1.4]}, "highest_power_factor_over_relaxation_time_1e10_W_per_m_K2_s": {"300 K": 15, "600 K": 47, "900 K": 76}, "doping_at_that_power_factor_per_cm3": {"300 K": 6e+20, "600 K": 6e+20, "900 K": 6e+20}, "seebeck_coefficient_at_that_power_factor_microvolt_per_K": {"300 K": -65, "600 K": -117, "900 K": -146}, "with_a_coefficient_of_at_least_100_microvolt_per_K": {"highest_power_factor_over_relaxation_time_1e10_W_per_m_K2_s": {"300 K": 13}, "doping_at_that_power_factor_per_cm3": {"300 K": 2e+20}, "seebeck_coefficient_at_that_power_factor_microvolt_per_K": {"300 K": -102}}, "gap_of_these_bands_eV": 0.88}, "structure": {"cell": {"a": 6.044, "b": 14.517, "c": 5.725}, "sites": [["Ag", "4a", 0.25, 0, 0], ["Ba", "4g", 0, 0.25, 0.2568], ["Au", "4d", 0, 0, 0.5], ["Se", "8m", 0, 0.134, 0.7598]], "relaxed_in": "r²SCAN+rVV10", "starting_structure": "a calculated one from the Alexandria database"}, "ground_state": {"method": "r²SCAN+rVV10", "program": "dft", "energy_above_hull_meV_per_atom": 20, "magnetic_order": "none"}, "notes_on_the_results": {"notes": ["The undoped crystal's own electrons and holes change the coefficient by 10 μV/K or more up to 10¹⁸ per cm³ at 900 K, and the second set's often at heavier doping and lower temperature too. Those values hang on the gap, and on giving electrons and holes the same relaxation time. r²SCAN usually makes a gap too narrow. HSE06 gives these bands a gap of 1.26 eV.", "The bands have a gap of 0.88 eV, against a gap of 0.94 eV without spin–orbit coupling.", "Within 0.3 eV of their bottom, the conduction bands have minima at a point near k = (0.58, 0, 0.42) (4 valleys), at the zone-boundary point k = (0, 0, 0.5) (one valley, 0.10 eV higher), at the zone-boundary point k = (0, 1, 0) (one valley, 0.14 eV higher) and at a point near k = (0.54, 0.01, 0.5) (2 valleys, 0.16 eV higher). Here k is in the reciprocal axes of the conventional cell. Valleys with a barrier of under 15 meV between them count as one.", "The undoped values hang on the gap, and the coefficient above all on the assumption that electrons and holes have the same relaxation time. At 600 and 900 K the two sets disagree even in its sign, so the bands alone don't settle it. At 600 K they hold only for a perfect crystal, since a real one's defects can outnumber so few carriers. At 300 K the gap is too wide for the sums to give them.", "The highest power factor is sought among the dopings of 10¹⁷ to 10²¹ per cm³ that give the coefficient the carriers' own sign, and leave the Fermi level within 0.5 eV of the gap. At 300 K its coefficient is under 100 μV/K in size, so the carriers' own conduction of heat would leave a poor thermoelectric."]}, "run_times": {"this_property": ["r²SCAN single point, 2 runs (10 atoms): 10 s (36 k-points) and 19 s (160 k-points) on 4 vCPUs (AMD EPYC).", "r²SCAN single point with band energies (10 atoms, 90 k-points, bands at 106 k-points): 21 s on 16 vCPUs (AMD EPYC).", "r²SCAN single point with band energies, 2 runs (10 atoms, 90 k-points): 17 s (bands at 17 k-points) and 21 s (bands at 30 k-points) on 4 vCPUs (AMD EPYC).", "r²SCAN+SOC single point with band energies, 4 runs (10 atoms, 80 k-points): from 10 s (bands at 15 k-points) to 2.2 min (bands at 218 k-points) on 16 vCPUs, summing to 3.4 min.", "BoltzTraP2, band interpolation and Boltzmann transport (10 atoms, 6 bands, 380 irreducible k-points): 11 s on 4 vCPUs (AMD EPYC).", "BoltzTraP2, band interpolation and search for valleys (10 atoms, 6 bands, 380 irreducible k-points): 8 s on 4 vCPUs (AMD EPYC).", "Together these used 66 vCPU-minutes."]}}